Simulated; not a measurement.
{"formula": "Fe3P6O20", "space_group": "C222_1", "property": "electric field gradients and quadrupole couplings", "method": {"name": "r²SCAN+U (U = 2.5 eV on Fe)", "program": "dft", "known_error": "In our tests on 74 crystals, none a known magnet or with a U, 83 quadrupole couplings lay typically 10% from the measured ones, but small ones can be far off, and in four salts with nearly degenerate d orbitals Fe's Mössbauer splittings were mostly 1.6 to 3 times too large."}, "notes": ["The gradients are for atoms at rest. Vzz is the tensor's principal value of largest size. A coupling is the size of eQVzz/h, for the isotope's tabulated quadrupole moment Q (Stone, IAEA, INDC(NDS)-0833, 2021). A site's number counts its element's sites in the structure's order.", "The gradients are those of the magnetic state, whose order, uneven filling of the orbitals or slight distortion can give a site a gradient or an asymmetry that the structure's symmetry forbids. Where it makes a site's atoms differ, the largest is given. An NQR line leaves out the hyperfine field of that order, which would split it.", "The remaining notes are on the crystal's structure and ground state.", "In our tests on oxides, the gap in r²SCAN with a U missed measured ones by 0.5 eV on average, and was about as often too wide as too narrow.", "r²SCAN+U can choose the wrong magnetic order, or give one to a crystal that really has none."], "caution": "Some of these results are doubtful; see the notes after them.", "structure": {"cell": {"a": 10.139, "b": 13.308, "c": 12.197}, "sites": [["Fe", "4a", 0.1444, 0, 0], ["Fe", "4b", 0, 0.2491, 0.25], ["Fe", "4b", 0, 0.7124, 0.25], ["P", "8c", 0.057, 0.2003, 0.5158], ["P", "8c", 0.2314, 0.1295, 0.6813], ["P", "8c", 0.2408, 0.0691, 0.227], ["O", "8c", 0.019, 0.2861, 0.5936], ["O", "8c", 0.0365, 0.1118, 0.9774], ["O", "8c", 0.0781, 0.2422, 0.4033], ["O", "8c", 0.1248, 0.3562, 0.2006], ["O", "8c", 0.1305, 0.1435, 0.2148], ["O", "8c", 0.1314, 0.3914, 0.771], ["O", "8c", 0.1382, 0.1831, 0.7571], ["O", "8c", 0.1948, 0.0133, 0.683], ["O", "8c", 0.198, 0.1589, 0.5576], ["O", "8c", 0.2422, 0.4894, 0.6196]], "relaxed_in": "r²SCAN+U (U = 2.5 eV on Fe)", "starting_structure": "a calculated one from the Materials Project"}, "values": {"sites": {"Fe1": {"Vzz_1e21_V_per_m2": 2.1, "asymmetry": 0.59}, "Fe2": {"Vzz_1e21_V_per_m2": 2.1, "asymmetry": 0.38}, "Fe3": {"Vzz_1e21_V_per_m2": 3.72, "asymmetry": 0.23}, "P1": {"Vzz_1e21_V_per_m2": 4.96, "asymmetry": 0.42}, "P2": {"Vzz_1e21_V_per_m2": -5.61, "asymmetry": 0.52}, "P3": {"Vzz_1e21_V_per_m2": 5.47, "asymmetry": 0.4}, "O1": {"Vzz_1e21_V_per_m2": 10.5, "asymmetry": 0.83, "Vzz_axis": "at 31° to its shortest bond (to P)", "isotope": "17O", "quadrupole_coupling_size_MHz": 6.48, "highest_NQR_line_MHz": 1.76}, "O2": {"Vzz_1e21_V_per_m2": 10.7, "asymmetry": 0.06, "Vzz_axis": "towards a neighbouring P", "isotope": "17O", "quadrupole_coupling_size_MHz": 6.6, "highest_NQR_line_MHz": 1.98}, "O3": {"Vzz_1e21_V_per_m2": 8.82, "asymmetry": 0.29, "Vzz_axis": "towards a neighbouring P", "isotope": "17O", "quadrupole_coupling_size_MHz": 5.46, "highest_NQR_line_MHz": 1.61}, "O4": {"Vzz_1e21_V_per_m2": 9.57, "asymmetry": 0.08, "Vzz_axis": "towards a neighbouring P", "isotope": "17O", "quadrupole_coupling_size_MHz": 5.92, "highest_NQR_line_MHz": 1.78}, "O5": {"Vzz_1e21_V_per_m2": 9.98, "asymmetry": 0.09, "Vzz_axis": "towards a neighbouring P", "isotope": "17O", "quadrupole_coupling_size_MHz": 6.18, "highest_NQR_line_MHz": 1.85}, "O6": {"Vzz_1e21_V_per_m2": 9.56, "asymmetry": 0.35, "Vzz_axis": "towards a neighbouring P", "isotope": "17O", "quadrupole_coupling_size_MHz": 5.92, "highest_NQR_line_MHz": 1.73}, "O7": {"Vzz_1e21_V_per_m2": 9.86, "asymmetry": 0.37, "Vzz_axis": "at 14° to its shortest bond (to P)", "isotope": "17O", "quadrupole_coupling_size_MHz": 6.11, "highest_NQR_line_MHz": 1.79}, "O8": {"Vzz_1e21_V_per_m2": 13.1, "asymmetry": 0.55, "Vzz_axis": "at 25° to its shortest bond (to P)", "isotope": "17O", "quadrupole_coupling_size_MHz": 8.12, "highest_NQR_line_MHz": 2.32}, "O9": {"Vzz_1e21_V_per_m2": 12.9, "asymmetry": 0.52, "Vzz_axis": "at 27° to its shortest bond (to P)", "isotope": "17O", "quadrupole_coupling_size_MHz": 8.01, "highest_NQR_line_MHz": 2.29}, "O10": {"Vzz_1e21_V_per_m2": 9.0, "asymmetry": 0.23, "Vzz_axis": "at 15° to its shortest bond (to P)", "isotope": "17O", "quadrupole_coupling_size_MHz": 5.57, "highest_NQR_line_MHz": 1.65}}}, "ground_state": {"method": "r²SCAN+U", "program": "dft", "energy_above_hull_meV_per_atom": 47, "magnetic_order": "ferrimagnetic", "kind_of_order_is_decided_in_this_method": false}, "notes_on_the_results": {"notes": ["By Löwdin's projections, O2's p orbital along the axis of Vzz holds 1.58 electrons, and the two across it 1.80 each on average; O8's p orbital along the axis of Vzz holds 1.48 electrons, and the two across it 1.80 each on average; O9's p orbital along the axis of Vzz holds 1.48 electrons, and the two across it 1.79 each on average. These counts move charge from anions to cations, so they compare only between sites with like neighbours, and to about 0.03 electron. In our tests such counts followed large changes of a gradient, but not always those of about 10%.", "Where the asymmetry is near 1, Vzz's sign and axis say little.", "The remaining notes are on the crystal's structure and ground state.", "The magnetic order is undecided, since the lowest states are too close to rank with confidence.", "The electrons with a U may settle in several states, and this is the lowest that a search found in this cell."]}, "run_times": {"this_property": ["r²SCAN+U single point with electric field gradients (58 atoms, 48 k-points, spin-polarised): 2.1 min on 16 vCPUs (AMD EPYC).", "r²SCAN+U single point (58 atoms, 48 k-points, spin-polarised): 3.3 min on 16 vCPUs (AMD EPYC).", "Together these used 85 vCPU-minutes."]}}